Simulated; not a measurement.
{"formula": "LaAuAl", "space_group": "Pnma", "property": "relaxed structure and formation energy", "method": {"name": "r²SCAN", "program": "our DFT code", "known_error": "On alloys and other crystals with few anions or none in our tests, it missed measured formation enthalpies by 0.05 eV per atom and volumes by 1.5% on average. Its competing phases and elements may have used one too. Put on one zero, their energies agreed within 0.13 meV per atom in nine of ten, but about one magnetic run in fifty ended in another state."}, "notes": ["A learned potential took the relaxation's first steps, and DFT finished it. No distortion of lower symmetry was looked for, except any that an order of spins or orbitals brings, so the crystal may be unstable against one.", "The values with spin–orbit coupling rest on a further run, with no atom moved. All the others leave it out. In our tests on six compounds, our DFT code and VASP differed by 0.01 eV per atom on average in the coupling's effect on the formation energy.", "The hull is built from a list of measured and predicted phases of these elements, in the same method. Most of those were relaxed by a learned potential and then loosely by DFT, which in a few left the potential's cell as it was.", "In our tests the cohesive energies of 22 transition metals missed by 0.4 eV per atom on average, and a compound carries its elements' errors in proportion.", "The states at the Fermi level are averaged over about 0.1 eV.", "The formation energy is relative to double hcp La, fcc Au and fcc Al.", "A real form can lie above another if it is made at high pressure or temperature. DFT can also misrank two forms, as r²SCAN puts rutile above anatase, and hcp Co above bcc."], "structure": {"cell": {"a": 7.731, "b": 4.67, "c": 7.696}, "sites": [["La", "4c", 0.0134, 0.25, 0.1903], ["Au", "4c", 0.3065, 0.25, 0.9081], ["Al", "4c", 0.1706, 0.25, 0.5832]], "relaxed_in": "r²SCAN", "before_relaxation": {"source": "a calculated one from the Materials Project", "space_group": "Pnma", "cell": {"a": 7.78, "b": 4.696, "c": 7.548}, "sites": [["La", "4c", 0.0159, 0.25, 0.1856], ["Au", "4c", 0.3133, 0.25, 0.9074], ["Al", "4c", 0.1715, 0.25, 0.5856]]}}, "values": {"formation_energy_eV_per_atom": -0.796, "energy_above_hull_meV_per_atom": 23, "cohesive_energy_eV_per_atom": 4.44, "band_gap_eV": 0.0, "states_at_fermi_level_per_eV_per_atom": 0.81, "unenhanced_sommerfeld_coefficient_mJ_per_K2_per_mol_of_atoms": 1.92, "density_g_per_cm3": 8.67, "volume_Å3_per_atom": 23.15, "magnetic_order": "none", "formation_energy_with_spin_orbit_eV_per_atom": -0.829, "band_gap_with_spin_orbit_eV": 0.0, "states_at_fermi_level_with_spin_orbit_per_eV_per_atom": 0.79, "dimensions_of_bonding": 3, "is_polar": false, "nearest_neighbours_Å": {"Au–Al": 2.7, "La–Au": 3.14}, "neighbours": {"La": "6 Au (1 at 3.14, 2 at 3.19 and 3 at 3.48 Å), 6 Al at 3.24 to 3.48 Å and 4 La (2 at 3.75 and 2 at 3.97 Å)", "Au": "4 Al (2 at 2.70, 1 at 2.71 and 1 at 2.82 Å) and 6 La (1 at 3.14, 2 at 3.19 and 3 at 3.48 Å)", "Al": "4 Au (2 at 2.70, 1 at 2.71 and 1 at 2.82 Å) and 6 La at 3.24 to 3.48 Å"}, "shortest_distances_of_other_pairs_Å": {"Al–Al": 3.75}, "lowest_mixture_of_other_formulas": [{"formula": "LaAuAl3", "space_group": "I4mm", "share_of_atoms": 0.556, "formation_energy_eV_per_atom": -0.721, "structure_is_from": "the Materials Project"}, {"formula": "LaAu", "space_group": "Cmcm", "share_of_atoms": 0.444, "formation_energy_eV_per_atom": -0.9, "structure_is_from": "the Materials Project"}], "energy_above_that_mixture_meV_per_atom": 5}, "notes_on_the_results": {"notes": ["The crystal lies 23 meV per atom above another structure of this formula, one from OQMD in space group Imm2. That structure has a formation energy of −0.818 eV per atom and 23.7 Å³ per atom, and is listed with 6 atoms in its primitive cell. On its own mesh of k-points, that structure's gap is zero in r²SCAN.", "The relaxed crystal is itself among the listed phases, one from the Materials Project, and the Materials Project or the COD lists a sample in its space group.", "No lower state came from starting with parallel or opposed spins."]}, "run_times": {"relaxation_and_ground_state": ["Our DFT code, r²SCAN single point, 7 runs (12 atoms): from 13 s (128 k-points, light settings) to 44 s (128 k-points, spin-polarised, light settings) on 4 vCPUs (AMD EPYC), summing to 3.0 min.", "Our DFT code, r²SCAN single point, 4 runs: from 9 s (12 atoms, 320 k-points) to 23 s (24 atoms, 64 k-points, spin-polarised, light settings) on 16 vCPUs (AMD EPYC), summing to 58 s.", "Our DFT code, r²SCAN relaxation (12 atoms, 128 k-points, 7 steps): 15 s on 16 vCPUs (AMD EPYC).", "Our DFT code, r²SCAN single point with band energies (12 atoms, 160 k-points, bands at 141 k-points): 12 s on 16 vCPUs (AMD EPYC).", "Our DFT code, r²SCAN single point with density of states (12 atoms, 64 k-points, 512-point k-mesh for the density of states): 9 s on 16 vCPUs (AMD EPYC).", "Our DFT code, r²SCAN+SOC single point with density of states (12 atoms, 64 k-points, 512-point k-mesh for the density of states): 31 s on 16 vCPUs (AMD EPYC).", "Together these used 46 vCPU-minutes."]}}